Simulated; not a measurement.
{"formula": "HfZr2TiN", "space_group": "P4/mmm", "property": "plasma frequency and Fermi velocity", "method": {"name": "r²SCAN", "program": "The DFT code and BoltzTraP2 26.3.1", "known_error": "In our tests on 28 metals, its plasma frequencies missed the measured ones by 13% in the median and were mostly too high, most of all in the magnets Fe and FeSn, at 1.7 and 2.6 times the measured."}, "notes": ["BoltzTraP2 interpolated the bands from 114 irreducible k-points. The sums over the Fermi surface are at 300 K, without spin–orbit coupling. The plasma frequency is Drude's, unscreened. All electrons are taken to have one mean free path λ, which isn't calculated. Correlations that make electrons heavier are left out.", "These are the figures of the magnetic order that is given, and can change much with that order.", "The remaining notes are on the crystal's structure and ground state.", "r²SCAN can give a metal moments that are too large, or that the real one lacks, and can choose the wrong order."], "structure": {"cell": {"a": 4.53, "c": 4.399}, "sites": [["Hf", "1a", 0, 0, 0], ["Zr", "2e", 0, 0.5, 0.5], ["Ti", "1c", 0.5, 0.5, 0], ["N", "1b", 0, 0, 0.5]], "relaxed_in": "r²SCAN", "starting_structure": "a calculated one from the Alexandria database"}, "values": {"plasma_frequency_eV": 2.96, "rms_fermi_velocity_1e5_m_per_s": 3.24, "resistivity_times_mean_free_path_1e-16_ohm_m2": 18.6, "lowest_plasma_frequency_eV": 2.87, "highest_plasma_frequency_eV": 3.01, "resistivity_times_mean_free_path_along_best_axis_1e-16_ohm_m2": 18.2, "resistivity_times_mean_free_path_along_worst_axis_1e-16_ohm_m2": 19.4}, "ground_state": {"method": "r²SCAN", "program": "dft", "energy_above_hull_meV_per_atom": 90, "magnetic_order": "antiferromagnetic"}, "notes_on_the_results": {"notes": ["The plasma frequency is 3.01 eV in the ab plane and 2.87 along c, with a root mean square of 2.96. On their own k-mesh, these sums have 0.58 states per eV and atom at the Fermi level.", "The resistivity times λ is 18.2 × 10⁻¹⁶ Ω m² in the ab plane and 19.4 along c, with a harmonic mean of 18.6."]}, "run_times": {"this_property": ["r²SCAN single point with band energies, 3 runs (10 atoms, 8×8×8 k-mesh, spin-polarised): from 18 s (bands at 50 k-points) to 51 s (bands at 320 k-points) on 16 vCPUs (Intel Xeon), summing to 1.7 min.", "BoltzTraP2, band interpolation and Boltzmann transport, 2 runs (10 atoms): 4 s (12 bands, 50 irreducible k-points) and 4 s (14 bands, 114 irreducible k-points) on 4 vCPUs (AMD EPYC).", "Together these used 28 vCPU-minutes."]}}